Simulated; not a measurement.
{"formula": "MgAuAs", "space_group": "P6_3/mmc", "property": "relaxed structure and formation energy", "method": {"name": "r²SCAN", "program": "our DFT code", "known_error": "On compounds other than oxides and halides in our tests, it missed measured formation enthalpies by 0.06 eV per atom and volumes by 1.6% on average. Its competing phases and elements may have used any of our builds. Put on one zero, their energies agreed within 0.13 meV per atom in nine of ten, but about one magnetic run in fifty ended in another state."}, "notes": ["A learned potential took the relaxation's first steps, and DFT finished it. No distortion of lower symmetry was looked for, except any that an order of spins or orbitals brings, so the crystal may be unstable against one.", "The values with spin–orbit coupling rest on a further run, with no atom moved. All the others leave it out. In our tests on six compounds, our DFT code and VASP differed by 0.01 eV per atom on average in the coupling's effect on the formation energy.", "The hull is built from a list of measured and predicted phases of these elements, in the same method. Most of those were relaxed by a learned potential and then loosely by DFT, which in a few left the potential's cell as it was.", "In our tests the cohesive energies of 22 transition metals missed by 0.4 eV per atom on average, and a compound carries its elements' errors in proportion.", "The states at the Fermi level are averaged over about 0.1 eV.", "The formation energy is relative to hcp Mg, fcc Au and black As (not its usual form)."], "values": {"formation_energy_eV_per_atom": -0.267, "energy_above_hull_meV_per_atom": 220, "cohesive_energy_eV_per_atom": 2.93, "band_gap_eV": 0.0, "states_at_fermi_level_per_eV_per_atom": 0.15, "unenhanced_sommerfeld_coefficient_mJ_per_K2_per_mol_of_atoms": 0.37, "density_g_per_cm3": 8.27, "volume_Å3_per_atom": 19.82, "magnetic_order": "none", "formation_energy_with_spin_orbit_eV_per_atom": -0.279, "band_gap_with_spin_orbit_eV": 0.0, "states_at_fermi_level_with_spin_orbit_per_eV_per_atom": 0.1, "dimensions_of_bonding": 3, "is_polar": false, "nearest_neighbours_Å": {"Au–As": 2.51, "Mg–Au": 3.1}, "neighbours": {"Mg": "6 Au at 3.10 Å, 6 As at 3.10 Å and 2 Mg at 3.65 Å [MgAs₆ octahedron]", "Au": "3 As at 2.51 Å and 6 Mg at 3.10 Å [AuAs₃ trigonal plane]", "As": "3 Au at 2.51 Å and 6 Mg at 3.10 Å [AsAu₃ trigonal plane]"}, "lowest_mixture_of_other_formulas": [{"formula": "MgAu3", "space_group": "Cmcm", "share_of_atoms": 0.444, "formation_energy_eV_per_atom": -0.408, "structure_is_from": "the Materials Project"}, {"formula": "Mg3As2", "space_group": "Ia-3", "share_of_atoms": 0.278, "formation_energy_eV_per_atom": -0.794, "structure_is_from": "the Materials Project"}, {"formula": "MgAs4", "space_group": "P4_12_12", "share_of_atoms": 0.278, "formation_energy_eV_per_atom": -0.305, "structure_is_from": "the Materials Project"}], "energy_above_that_mixture_meV_per_atom": 220}, "structure": {"cell": {"a": 4.339, "c": 7.292}, "sites": [["Mg", "2a", 0, 0, 0], ["Au", "2c", "1/3", "2/3", 0.25], ["As", "2d", "1/3", "2/3", 0.75]], "relaxed_in": "r²SCAN", "before_relaxation": {"source": "a guess, made by putting other elements into another crystal's structure, and relaxing or resizing it with learned potentials", "space_group": "P6_3/mmc", "cell": {"a": 4.342, "c": 7.301}, "sites": [["Mg", "2a", 0, 0, 0], ["Au", "2c", "1/3", "2/3", 0.25], ["As", "2d", "1/3", "2/3", 0.75]]}}, "notes_on_the_results": {"notes": ["Through its 6 As, Mg shares faces with 2 Mg, edges with 6 Mg and 6 Au, and corners with 12 Mg (Mg–As–Mg 132°) and 6 Au. Through its 3 As, Au shares edges with 6 Mg, and corners with 6 Mg and 6 Au (Au–As–Au 120°).", "Another structure of this formula, one built by analogy in space group Pnma, lies 62 meV per atom below the crystal. That structure has a formation energy of −0.329 eV per atom and 19.3 Å³ per atom, and is listed with 24 atoms in its primitive cell. On its own mesh of k-points, that structure's gap is zero in r²SCAN.", "The relaxed crystal is itself among the listed phases, one built by analogy with a form of CaAuAs.", "No lower state came from starting with parallel spins.", "It has no gap, as the valence and conduction bands overlap, by at least 0.22 eV.", "With spin–orbit coupling it has no gap, as the valence and conduction bands overlap by at least 0.03 eV. Without it there is none, as they overlap by at least 0.22 eV. The two overlaps come from different k-points, so a change in them needn't all be the coupling's."]}, "run_times": {"relaxation_and_ground_state": ["The learned potential PET-MAD, first guess at the structure, which DFT may not use (6 atoms): 16 s on 4 vCPUs (AMD EPYC).", "Our DFT code, r²SCAN single point, 5 runs (6 atoms): from 8 s (320 k-points, light settings) to 34 s (108 k-points, spin-polarised) on 4 vCPUs (Intel Xeon), summing to 99 s.", "Our DFT code, r²SCAN relaxation (6 atoms, 405 k-points, 4 steps): 14 s on 4 vCPUs (Intel Xeon).", "Our DFT code, r²SCAN single point with band energies, 3 runs (6 atoms, 486 k-points): from 11 s (bands at 28 k-points) to 18 s (bands at 155 k-points) on 4 vCPUs (Intel Xeon), summing to 41 s.", "Our DFT code, r²SCAN single point with band energies (6 atoms, 486 k-points, bands at 490 k-points): 10 s on 16 vCPUs (Intel Xeon).", "Our DFT code, r²SCAN single point with density of states (6 atoms, 196 k-points, 1,568-point k-mesh for the density of states): 42 s on 4 vCPUs (Intel Xeon).", "Our DFT code, r²SCAN+SOC single point with density of states (6 atoms, 196 k-points, 1,568-point k-mesh for the density of states): 44 s on 16 vCPUs (Intel Xeon).", "Our DFT code, r²SCAN+SOC single point with band energies (6 atoms, 196 k-points, bands at 11 k-points): 59 s on 4 vCPUs (Intel Xeon).", "Together these used 32 vCPU-minutes."]}}